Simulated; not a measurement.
{"formula": "Cd3O2Cl2", "space_group": "P2_1/c", "property": "Bader charges", "method": {"name": "r²SCAN, with Bader's analysis of the density", "program": "our DFT code", "known_error": "In our tests on over 100 crystals, our DFT code's and VASP's mean charges of an element differed by 0.01 e in the median, and by about 0.3 e at most, in perchlorates, where our DFT code's match a calculation with all the electrons."}, "notes": ["A Bader charge is not an oxidation state: in a salt it's usually smaller, and in an alloy it also counts how the atoms share the space.", "Our own script averages the atoms' charges, and gives any maximum of the density on a bond between two like atoms of a non-metal or metalloid to those atoms.", "The remaining notes are on the crystal's structure and ground state.", "The gap of an oxide of Zn, Cd, In or tetravalent Sn in r²SCAN is often half the real one."], "values": {"mean_charges_e": {"Cd": 1.25, "O": -1.19, "Cl": -0.69}, "mean_basin_volumes_Å3": {"Cd": 16.4, "O": 13.7, "Cl": 26.6}}, "structure": {"cell": {"a": 6.403, "b": 6.725, "c": 6.69, "beta": 115.81}, "sites": [["Cd", "2a", 0, 0, 0], ["Cd", "4e", 0.4126, 0.1281, 0.7718], ["O", "4e", 0.3324, 0.1132, 0.0636], ["Cl", "4e", 0.1923, 0.6346, 0.9332]], "relaxed_in": "r²SCAN", "starting_structure": "a calculated one from the Materials Project"}, "ground_state": {"method": "r²SCAN", "program": "our DFT code", "energy_above_hull_meV_per_atom": 0, "magnetic_order": "none"}, "run_times": {"this_property": ["Our DFT code, r²SCAN single point with Bader charges (14 atoms, 144 k-points): 30 s on 4 vCPUs (AMD EPYC)."]}}